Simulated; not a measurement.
{"formula": "In3O3(PO4)", "space_group": "R3m", "property": "band gap under pressure", "method": {"name": "r²SCAN, from cells of slightly less and more volume with the shape and atoms relaxed, at 0 K", "program": "dft", "known_error": "In our tests of r²SCAN on nine mostly stiff crystals without moments, the gap's dE/d ln V was on average 1.0 eV from the measured one and its dE/dP 7 meV per GPa, though a soft crystal's error per GPa can be many times that."}, "notes": ["The remaining notes are on the crystal's structure and ground state.", "The gap in r²SCAN is typically 20 to 30% too narrow, by our tests."], "structure": {"cell": {"a": 8.446, "c": 7.427}, "sites": [["In", "9b", 0.135, 0.865, 0], ["P", "3a", 0, 0, 0.6033], ["O", "3a", 0, 0, 0.8164], ["O", "9b", 0.2089, 0.7911, 0.772], ["O", "9b", 0.2329, 0.7671, 0.2102]], "relaxed_in": "r²SCAN", "starting_structure": "a calculated one from the Alexandria database"}, "values": {"gap_slope_with_pressure_meV_per_GPa": 65.9, "gap_slope_with_log_volume_eV": -7.25, "least_direct_gap_slope_with_log_volume_eV": -7.25, "hydrostatic_bulk_modulus_GPa": 110}, "ground_state": {"method": "r²SCAN", "program": "dft", "energy_above_hull_meV_per_atom": 70, "band_gap_eV": 2.72, "magnetic_order": "none"}, "notes_on_the_results": {"notes": ["With 2% less and more volume (steps of 0.02 in ln V), and the shape and atoms relaxed, the pressure changes by +2.20 and −2.20 GPa, which is a bulk modulus of 110 GPa. Each 1% of volume changes a by 0.57% and c by −0.15%.", "The r²SCAN gap changes by +140 meV when squeezed and by −150 meV when stretched, so dE/d ln V is −7.25 eV and dE/dP is 65.9 meV per GPa.", "The gap stays direct, so the least direct gap has nearly the same slope."]}, "run_times": {"this_property": ["r²SCAN relaxation in a fixed cell, 7 runs (11 atoms, 7×7×7 k-mesh): from 9 s (3 steps) to 15 s (4 steps) on 16 vCPUs (AMD EPYC), summing to 83 s.", "r²SCAN single point with band energies, 3 runs (11 atoms, bands at 24 k-points): from 10 s to 11 s (both of those: 80 k-points) on 4 vCPUs (AMD EPYC), summing to 31 s.", "Together these used 24 vCPU-minutes."]}}